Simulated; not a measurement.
{"formula": "Sb2Te3", "space_group": "R-3m", "property": "sound speeds, the Debye temperature, and rough estimates of the thermal conductivity", "method": {"name": "Christoffel's equation for sound, starting from the crystal as relaxed in rev-vdW-DF2", "program": "VASP 6.6.1", "run_in": "rev-vdW-DF2", "by_quantity": ["Debye temperature, longitudinal speed of sound, transverse speed of sound: rev-vdW-DF2, from the elastic constants"], "in_general": "The elastic constants, from strained cells in the ground state's own method, give the speeds and the Debye temperature. Cahill's model gives the conductivity of a glass, and Slack's formula a rough one for the crystal, with no scattering calculated and the anharmonicity guessed from Poisson's ratio. In our test on 51 measured crystals, with r²SCAN's elastic constants, Slack's was typically off by a factor of 2.6, either way. The ground state's own program gives the stresses. Our own scripts fit the elastic constants to them, and apply the published formulas."}, "caution": "Some of these results are doubtful; see the notes after them.", "values": {"longitudinal_sound_speed_of_a_polycrystal_in_km/s": 3.17, "shear_sound_speed_of_a_polycrystal_in_km/s": 1.86, "Debye_mean_of_the_sound_speeds_in_km/s": 1.98, "highest_sound_speed_in_any_direction_in_km/s": 3.86, "lowest_sound_speed_in_any_direction_in_km/s": 1.44, "acoustic_impedance_of_a_polycrystal_in_MRayl": 20.2, "Debye_temperature_from_the_elastic_constants_in_K": 184, "least_lattice_thermal_conductivity_at_300_K_by_Cahill's_model_in_W/(m_K)": 0.37, "lattice_thermal_conductivity_at_300_K_by_Slack's_formula_in_W/(m_K)": null}, "structure": {"cell": {"a": 4.321, "c": 30.377}, "sites": [["Sb", "6c", 0, 0, 0.3986], ["Te", "3a", 0, 0, 0], ["Te", "6c", 0, 0, 0.2115]], "relaxed_in": "rev-vdW-DF2", "starting_structure": "a measured one from the Crystallography Open Database"}, "notes_on_the_results": {"notes": ["Sound, from the elastic constants by VASP's rev-vdW-DF2: in a polycrystal 3.17 km/s lengthwise and 1.86 in shear, from a bulk modulus of 34.5 GPa, a shear modulus of 22.0 GPa and a density of 6.35 g/cm³. Its acoustic impedance is 20.2 MRayl.", "The three waves' speeds in km/s are 3.43, 2.62 and 1.46 along a; 2.55, 2.13 and 2.13 along c. Over all directions they range from 1.44 to 3.86.", "Debye temperature: 184 K, from a mean speed of 1.98 km/s, which is over the single crystal's directions and weights the slowest waves most.", "Cahill's model gives 0.37 W/(m K) at 300 K for the conductivity that its lattice would have as a glass, which is roughly the least that it could have.", "In rev-vdW-DF2 it is a metal, whose electrons carry and scatter heat, so Slack's estimate is left out.", "A strain moves atoms by up to 0.10 Å, so a constant may depend on the strain's size."]}, "run_times": {"this_calculation": ["The learned potential PET-OMat, finite-difference Hessian to precondition DFT's relaxation, 5 runs (5 atoms): 7 to 8 s each on 4 vCPUs (AMD EPYC), summing to 39 s.", "VASP, rev-vdW-DF2 relaxation in a fixed cell for the elastic constants, 5 runs (5 atoms, 16×16×16 k-mesh): from 10 min (3 steps) to 66 min (4 steps) on 16 vCPUs, summing to 3.6 h.", "VASP, rev-vdW-DF2 single point for the elastic constants (5 atoms, 16×16×16 k-mesh): 3.8 min on 16 vCPUs (AMD EPYC).", "Together these used 59 vCPU-hours."]}}